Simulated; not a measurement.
{"step": "Ta((CH3)3CN)(N(CH3)2)(NH2)* → Ta((CH3)3CN)(NH2)* + N(CH3)2*", "face": "ε-TaN(10-11)", "about": "Part of a network of reactions for the thermal atomic layer deposition of TaN on itself. The slab was cut from the crystal at rev-vdW-DF2's lattice (a = 5.210, c = 2.913 Å), and is 9.2 Å thick, with its lowest 58% of atoms held and N outermost. In rev-vdW-DF2 it had the lowest surface energy of 12 endings with the film's own formula, of 4 low-index faces that aren't polar, each in its smallest cell. In rev-vdW-DF2's tests of this slab with Cl, CO and an adatom, a finer k-mesh than the energies' moved an energy of adsorption by up to 0.02 eV (0.7%), a wider cell (where the site was the same) by 0.006 eV (0.3%), and more held layers by 0.03 eV (1.1%), where the percentages are of those energies' mean size. Vibrations are taken on a rigid slab, so by the reduced mass the stretch of a bond to one of its N, other than H's, can be a quarter or more too low. The film is taken to be this form of the crystal, though it may grow in another, or be amorphous.", "method": "Plane-wave PAW DFT in our DFT code. rev-vdW-DF2 made the structures and vibrations, from starts that learned potentials proposed, and r²SCAN+rVV10, optB88-vdW and RPBE are single points on those structures. optB88-vdW is close kin to rev-vdW-DF2, so their agreement shows little, and RPBE has no dispersion, so it binds large fragments too weakly. A star marks what is adsorbed. Each fragment is alone in its cell on a clean face, where a film that grows is crowded and rough. Energies are electronic, with no zero-point energy unless they say so. The slab is Ta84N84, with its lowest 98 atoms held, in a cell of 1.96 nm² by 27.5 Å, with a dipole correction. Its k-mesh is 2×2 shifted for structures and 2×2 shifted for energies, which are extrapolated from a Gaussian smearing of 0.2 eV. Each energy had a search for lower electronic states. rev-vdW-DF2's also tested for a magnet, and the other methods have spin only where it found one. Wavenumbers are with the slab held still, so by the reduced mass the stretch of a bond to one of its atoms is too low, by up to about half where that atom is much the lighter. Reactants and products are each at their lowest found, and apart, from runs that aren't among those timed here. Atoms count as bonded within 1.22 times the sum of their covalent radii plus 0.1 Å, and hollows of different stacking aren't told apart.", "search": "The learned potential PET-MAD began 18 scans and 40 guesses with the bonds half made, and refined the lowest, which it also tried at 24 other places. Another learned potential climbed from 32 copies of the lowest tops. DFT tried 1 of the lowest paths, and a lower one may exist. Moves between sites and conformers are taken to be faster than the step. One calculator jumped between all these structures, which is the likely cause of any warning on its trajectory's energy.", "known_errors": ["Against 15 barriers of small molecules on Ru, Rh, Ir and NiAl, derived from measurements (three are those of functionals that match molecular beams, one of them RPBE), the mean absolute error was 0.41 eV (46% of the mean size) in rev-vdW-DF2, 0.50 (55%) in r²SCAN+rVV10, 0.35 (39%) in optB88-vdW and 0.16 (18%) in RPBE. On average rev-vdW-DF2 put the 7 from the gas 0.56 eV (77%) too low, the 5 splittings on the surface 0.29 eV (31%) too low and the 3 recombinations 0.28 eV (22%) too high. In rev-vdW-DF2, 29 differences between them of over 0.2 eV (0.87 on average) were 58% off, and 86% had the right sign. So rev-vdW-DF2 missed our pass mark (0.2 eV and 25%, with differences under 50% off and 85% right in sign). RPBE met it. Trends between faces are barely tested. No measured case had a halogen, a precursor or a large ligand, or was on Mo or a silicide.", "In all 26 whole reactions that were checked against tabulated enthalpies (of metal halides, carbonyls and RuO₄), all four methods put the way from the gaseous precursor to the film too far uphill, by a mean 1.6 to 1.9 eV a molecule (47% to 57% of the mean size). Their spread doesn't show this error, and how it's shared among the steps is unknown.", "A random 162 steps were searched again on PET-MAD alone, about three times as hard and from another seed. In rev-vdW-DF2 its top was over 0.1 eV lower (about 14% of a typical barrier) in 24, and that much higher in 11. Only 10 of the lower ones were converged saddles that lead to the products, and those were at most 0.5 eV lower.", "As a test of the program alone, VASP made r²SCAN+rVV10 single points on the same structures for 1099 steps of smaller fragments without spin. Its barriers differed from our DFT code's by a mean 0.004 eV (0.6% of their mean size), and by at most 0.03."], "outcome": "The top is a saddle that was converged on DFT's forces, with a negative curvature along its mode. DFT relaxations from its two sides gave the structures before and after it. Those could stop at 0.05 eV/Å, so either may be a shelf and no true minimum.", "top_above_the_reactants_eV": {"rev-vdW-DF2": 0.9, "r²SCAN+rVV10": 0.99, "optB88-vdW": 0.96, "RPBE": 1.08, "range": "0.18 eV, 18% of their mean size (0.09 eV without RPBE)"}, "reaction_energy_eV": {"rev-vdW-DF2": -0.05, "r²SCAN+rVV10": -0.01, "optB88-vdW": -0.06, "RPBE": -0.18, "range": "0.17 eV, of values near zero (0.05 eV without RPBE)", "signs": "too near zero to tell"}, "rates": {"about": "By transition-state theory, at kT/h over the highest in free energy of the top and the two sides, with no tunnelling, diffusion or count of equivalent paths. Where two fragments meet, a constant is per site, and is to be multiplied by both coverages. The adsorbate's atoms vibrate harmonically on a rigid slab, with imaginary modes and those under 50 cm⁻¹ raised to that, which understates the entropy of what is loosely bound.", "°C": [200, 300, 400], "forward": {"rev-vdW-DF2_zero_point_change_to_the_top_eV": -0.02, "rev-vdW-DF2_prefactor_over_the_top_at_300_°C_per_s": "2.2e+12", "log10_rate_constant_per_s": {"rev-vdW-DF2": [3.0, 4.6, 5.8], "r²SCAN+rVV10": [2.0, 3.8, 5.1], "optB88-vdW": [2.3, 4.1, 5.3], "RPBE": [1.1, 3.1, 4.4], "range": [1.9, 1.5, 1.4], "range_without_RPBE": [1.0, 0.8, 0.7]}}, "backward": {"rev-vdW-DF2_zero_point_change_to_the_top_eV": -0.01, "rev-vdW-DF2_prefactor_over_the_top_at_300_°C_per_s": "7.7e+11", "log10_rate_constant_per_s": {"rev-vdW-DF2": [1.9, 3.7, 4.9], "r²SCAN+rVV10": [1.3, 3.2, 4.5], "optB88-vdW": [1.1, 3.0, 4.3], "RPBE": [-1.4, 0.9, 2.6], "range": [3.3, 2.8, 2.3], "range_without_RPBE": [0.8, 0.7, 0.6]}}}, "in_rev-vdW-DF2": {"apart": {"Ta((CH3)3CN)(N(CH3)2)(NH2)*": "Ta to 1 N and 4 Ta; N to 1 Ta (×2)", "Ta((CH3)3CN)(NH2)*": "Ta to 1 N and 4 Ta; N to 1 Ta (×2)", "N(CH3)2*": "N to 1 Ta"}, "along_the_path": {"before": {"eV_against_the_top_on_the_structures_mesh": -0.1, "parting_Ta1–N20_Å": 2.41, "bonded": "Ta to 2 N and 5 Ta; N to 1 Ta (×3)"}, "top": {"eV_against_the_top_on_the_structures_mesh": 0.0, "parting_Ta1–N20_Å": 3.02, "bonded": "Ta to 2 N and 4 Ta; N to 1 Ta (×3)"}, "after": {"eV_against_the_top_on_the_structures_mesh": -0.35, "parting_Ta1–N20_Å": 4.1, "bonded": "Ta to 2 N and 4 Ta; N to 1 Ta (×3)"}}, "at_the_top": {"bonds_to_the_slab_Å": {"Ta1–N(s)": [2.02, 2.09], "Ta1–Ta(s)": [2.7, 3.07, 3.18, 3.37], "N15–Ta(s)": [2.06], "N20–Ta(s)": [2.14], "N25–Ta(s)": [2.4]}, "own_bonds_Å": {"C2–C6": 1.53, "C6–C7": 1.53, "Ta1–C11": 2.73, "C6–C11": 1.55, "Ta1–N15": 2.03, "C6–N15": 1.48, "C16–N20": 1.47, "N20–C21": 1.47, "Ta1–N25": 2.12}, "bader_charge_e": -0.14, "bader_charges_e": {"Ta1": 1.99, "C2": 0.0, "C6": 0.35, "C7": 0.02, "C11": -0.08, "N15": -1.32, "C16": 0.3, "N20": -1.15, "C21": 0.3, "N25": -1.29}, "work_function_eV": {"clean": 4.27, "with_it": 3.36}, "d_band_centre_of_the_bonded_atoms_when_clean_eV": 0.92, "largest_move_of_a_slab_atom_Å": 0.3, "wavenumbers_cm-1": "72i 29 66 76 92 108 127 142 156 185 198 217 229 234 238 261 265 269 280 296 306 336 345 388 471 487 498 499 565 637 643 656 753 881 894 902 926 939 993 1006 1015 1071 1096 1114 1158 1193 1193 1204 1319 1343 1366 1370 1392 1413 1418 1425 1431 1432 1441 1443 1453 1455 1460 1494 2836 2846 2868 2890 2897 2905 2906 2919 2935 2975 2996 3005 3010 3012 3014 3385 3470", "structure_Å": "Ta1 0.00 0.00 0.97; C2 3.63 -0.76 2.48; H3 3.33 -1.72 2.02; H4 3.98 -0.98 3.51; H5 4.47 -0.34 1.91; C6 2.46 0.23 2.52; C7 2.90 1.55 3.16; H8 2.07 2.26 3.20; H9 3.27 1.38 4.18; H10 3.71 2.00 2.57; C11 1.30 -0.40 3.33; H12 0.98 -1.36 2.87; H13 0.45 0.30 3.44; H14 1.61 -0.66 4.36; N15 1.96 0.49 1.15; C16 -3.45 0.20 2.68; H17 -4.44 -0.19 2.99; H18 -2.80 0.19 3.58; H19 -3.60 1.23 2.35; N20 -2.88 -0.62 1.60; C21 -2.76 -2.00 2.11; H22 -3.74 -2.47 2.26; H23 -2.19 -2.62 1.39; H24 -2.22 -2.01 3.08; N25 -0.82 1.87 1.56; H26 -1.76 2.02 1.93; H27 -0.21 2.60 1.92; Ta(s) -0.83 -1.09 -1.35; Ta(s) 2.36 -1.62 -0.80; Ta(s) -1.25 2.20 -0.77; N(s) 0.26 0.76 -0.89; Ta(s) 2.23 1.76 -0.45; N(s) 0.45 -1.91 0.24; Ta(s) -3.44 -0.08 -0.40"}}, "notes": ["Whatever has over nine atoms other than H is in a wider cell than the rest. Each energy is taken against its own cell's clean slab."], "run_times": ["a search for a fragment's poses with the learned potential PET-MAD (195 atoms): 1,623 s on 16 vCPUs (AMD EPYC).", "a search for a step's saddles with the learned potential PET-MAD (195 atoms): 3,390 s on 16 vCPUs (AMD EPYC).", "rev-vdW-DF2 search for a saddle and its ends in our DFT code, with the learned potential PET-MAD choosing the steps (195 atoms): 7,439 s on 16 vCPUs (Intel Xeon).", "rev-vdW-DF2 relaxation of a slab in our DFT code (168 atoms): 202 s on 16 vCPUs (Intel Xeon).", "a run of our DFT code that needed more memory, 2 runs (168 to 195 atoms): 312 to 379 s each on 16 vCPUs (AMD EPYC).", "rev-vdW-DF2 single point on a slab in our DFT code, with a search for lower electronic states, 2 runs (168 to 195 atoms): 890 to 3,135 s each on 32 vCPUs (AMD EPYC, Intel Xeon).", "r²SCAN+rVV10 single point on a slab in our DFT code, with a search for lower electronic states, 2 runs (168 to 195 atoms): 581 to 1,000 s each on 16 vCPUs (AMD EPYC, Intel Xeon).", "optB88-vdW single point on a slab in our DFT code, with a search for lower electronic states, 2 runs (168 to 195 atoms): 496 to 513 s each on 16 vCPUs (Intel Xeon).", "RPBE single point on a slab in our DFT code, with a search for lower electronic states, 2 runs (168 to 195 atoms): 316 to 431 s each on 16 vCPUs (Intel Xeon).", "rev-vdW-DF2 single point on a slab in our DFT code, with a search for lower electronic states (168 atoms): 192 s on 16 vCPUs (AMD EPYC).", "searches for saddles and their ends with a learned potential, and not DFT (195 atoms): 47 s on one shared H100.", "rev-vdW-DF2 force constants of an adsorbate by finite differences in our DFT code, 5 runs (195 atoms): 3,843 to 10,576 s each on 16 vCPUs (AMD EPYC, Intel Xeon)."]}